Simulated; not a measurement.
{"guest": "C", "face": "NbSi₂(10-12)", "about": "C on the face and between the atoms under it. That bears on whether it gathers at the face of a growing film of NbSi2, or is buried in it. The face was cut from the crystal with a = 4.81, c = 6.61 Å, with Si outermost.", "coverage": "1 C atom in the cell, or 1.0 on each nm²", "method": "Plane-wave PAW DFT in VASP 6.6.1, with its usual datasets at 450 eV. rev-vdW-DF2 made the structures, from the proposals of the learned potential PET-MAD. RPBE, BEEF-vdW and r²SCAN+rVV10 are single points on those, with all lengths scaled to each one's own lattice. The face is an ideal one, in a small cell with no other defect, and energies are electronic unless they say otherwise. The slab is Nb24Si52, 10.2 Å thick with its lowest 24 atoms held, in a cell of 1.02 nm² by 23.9 Å. Its k-mesh is 2×2 shifted for structures and 4×3 shifted for energies, which are extrapolated from a Gaussian smearing of 0.2 eV, and have a dipole correction. The slab's runs have no spin, and each state was tested for a magnet from one start in rev-vdW-DF2. As the clean slab relaxed, an atom moved by 0.39 Å from the ideal cut. Against rev-vdW-DF2's, lengths are +0.5% in RPBE, +0.0% in BEEF-vdW, -0.4% in r²SCAN+rVV10. A depth is measured from the surface that a ball of radius 4 Å traces as it rolls over the film's nuclei. An atom is on the face where that is negative, shallow down to 2.15 Å, and deep from there to 4.3 Å.", "search": "PET-MAD relaxed 224 starts of the atom, on the face and under it, and found 66 minima that leave the other atoms on their sites. DFT relaxed the lowest few of each zone. A zone's state is the lowest that ended there. Any structure in which whole planes of the film had slid was set aside, even if lower, since these values are for the unfaulted film. PET-MAD then tried 96 bands between near minima, and 48 pushes of the atom. A top is the highest saddle that DFT converged on the lowest route that was found between two states, and was followed down on both sides. A route may begin at any site on the face whose depth is less than −0.8 Å, since moves along the face are taken to be easier. A lower state or route may exist, and a hop this near the face needn't have the bulk's barrier. Last, as a test, each buried state with a film atom over 0.6 Å off its clean site was shaken at random, by about 0.08 Å an atom, and relaxed again. One such shake can miss an unstable state.", "known_errors": ["Our check against measurements, mostly quoted ones, had only lone atoms in pure metals, with no halogen and only two on a lattice site. It added the interstitials' zero-point energies. For the deepest H's energy against the enthalpy of solution in the bulk, in 14 cases (H), rev-vdW-DF2 was off by a mean 0.11 eV (24% of their mean size), and by 21% in the changes between them, which met our mark. The first figure is 42% in RPBE, 52% in BEEF-vdW and 23% in r²SCAN+rVV10. For the face's state against the deepest, beside the enthalpy of segregation, in 15 cases (C, S, Si and H), rev-vdW-DF2 was off by a mean 0.29 eV (23% of their mean size), and by 56% in the changes between them, which missed our mark. The first figure is 25% in RPBE, 25% in BEEF-vdW and 30% in r²SCAN+rVV10. Those on a lattice site were off by 0.70 eV (50%) and 0.75 eV (79%), against measurements that we had marked beforehand as weak.", "For the barriers against measured ones, most of which are of diffusion in the bulk and were set beside the inner hop's, in 15 cases (C, H, N and O), rev-vdW-DF2 was off by a mean 0.24 eV (18% of their mean size), and by 34% in the changes between them, which missed our mark. The first figure is 17% in RPBE, 19% in BEEF-vdW and 19% in r²SCAN+rVV10.", "In random samples, the differences between a case's states and tops moved by a mean 0.01 eV (1% of their mean size) and at most 0.10 eV, in 174 cases, with two more k-points each way in rev-vdW-DF2. Lone atoms' formation energies then moved by a mean 0.01 eV (1% of their mean size) and at most 0.14 eV, in 171 cases. The Bader charges' grid wasn't tested.", "Our DFT code, a second code with its own datasets, differed on the energies between states and tops by a mean 0.02 eV (1% of their mean size) and at most 0.14 eV, in 122 cases, and in r²SCAN+rVV10 by a mean 0.02 eV (1% of their mean size) and at most 0.15 eV, in 122 cases. It didn't repeat the formation energies.", "On lattice sites, a larger slab moved those differences in rev-vdW-DF2 by a mean 0.11 eV (13% of their mean size) and at most 0.53 eV, in 18 cases, and the formation energies by a mean 0.09 eV (5% of their mean size) and at most 0.59 eV, in 20 cases.", "Between the atoms, a larger slab moved those differences in rev-vdW-DF2 by a mean 0.08 eV (4% of their mean size) and at most 0.37 eV, in 9 cases, and the formation energies by a mean 0.05 eV (4% of their mean size) and at most 0.20 eV, in 9 cases.", "With three times the starts, on the same potential, 1 of 119 states and 1 of 15 tops were new or over 0.05 eV lower."], "states": {"on the face": {"formation_energy_eV": {"from": "CH4 less 2 H2, in the gas", "rev-vdW-DF2": 1.76, "RPBE": 2.21, "BEEF-vdW": 1.89, "r²SCAN+rVV10": 1.97, "range": "0.45 eV, 23% of their mean size", "signs": "agree"}, "in_rev-vdW-DF2": {"depth_Å": -0.21, "height_over_the_clean_face's_outermost_atoms_Å": -0.5, "nearest_neighbours_Å": {"Si": [1.86, 1.95, 1.97]}, "bader_charge_e": -2.23, "largest_move_of_a_film_atom_Å": 0.47, "strain_energy_of_the_film_without_its_guests_on_the_structures_mesh_eV": 1.04, "wavenumbers_cm-1": "323 553 593", "it_and_its_neighbours_Å": "C 0.00 0.00 -0.50; Si -0.15 0.29 -2.34; Si 0.07 -1.93 -0.23; Si 1.21 1.37 0.23"}}, "shallow": {"formation_energy_eV": {"from": "CH4 less 2 H2, in the gas", "rev-vdW-DF2": 2.37, "RPBE": 2.8, "BEEF-vdW": 2.46, "r²SCAN+rVV10": 2.57, "range": "0.43 eV, 17% of their mean size", "signs": "agree"}, "energy_over_that_on_the_face_eV": {"rev-vdW-DF2": 0.61, "RPBE": 0.59, "BEEF-vdW": 0.58, "r²SCAN+rVV10": 0.6, "range": "0.03 eV, 5% of their mean size", "signs": "agree"}, "in_rev-vdW-DF2": {"depth_Å": 0.6, "height_over_the_clean_face's_outermost_atoms_Å": -1.23, "nearest_neighbours_Å": {"Si": [1.86, 1.92, 1.99]}, "bader_charge_e": -2.24, "largest_move_of_a_film_atom_Å": 1.22, "strain_energy_of_the_film_without_its_guests_on_the_structures_mesh_eV": 1.54, "wavenumbers_cm-1": "367 563 625", "it_and_its_neighbours_Å": "C 0.00 0.00 -1.23; Si 1.08 -0.05 -2.75; Si -1.52 -1.16 -1.39; Si 1.31 0.19 0.25"}}, "deep": {"formation_energy_eV": {"from": "CH4 less 2 H2, in the gas", "rev-vdW-DF2": 3.41, "RPBE": 3.86, "BEEF-vdW": 3.58, "r²SCAN+rVV10": 3.63, "range": "0.45 eV, 12% of their mean size", "signs": "agree"}, "energy_over_that_on_the_face_eV": {"rev-vdW-DF2": 1.65, "RPBE": 1.66, "BEEF-vdW": 1.69, "r²SCAN+rVV10": 1.66, "range": "0.04 eV, 2% of their mean size", "signs": "agree"}, "in_rev-vdW-DF2": {"depth_Å": 3.85, "height_over_the_clean_face's_outermost_atoms_Å": -4.58, "nearest_neighbours_Å": {"Si": [1.98, 1.98, 1.99, 2.02]}, "bader_charge_e": -2.33, "largest_move_of_a_film_atom_Å": 0.34, "strain_energy_of_the_film_without_its_guests_on_the_structures_mesh_eV": 1.27, "wavenumbers_cm-1": "358 421 526", "it_and_its_neighbours_Å": "C 0.00 0.00 -4.58; Si 1.39 -1.30 -5.10; Si 0.11 1.97 -4.52; Si -1.41 -0.28 -5.97; Si -0.20 -0.36 -2.60"}}}, "barriers": {"rates": "By transition-state theory for one atom, at kT/h over the highest in free energy of the top and the two states, with no tunnelling or count of equivalent paths. Only that atom vibrates, harmonically and as in rev-vdW-DF2, with modes under 50 cm⁻¹ raised to that. At a top it has the two modes across its own motion.", "°C": [200, 300, 400], "from the face to the shallow state": {"route": "PET-MAD's route has 3 saddles, of which DFT tried the highest 3. DFT tried the tops of 3 routes.", "inward": {"barrier_eV": {"rev-vdW-DF2": 1.21, "RPBE": 1.13, "BEEF-vdW": 1.18, "r²SCAN+rVV10": 1.28, "range": "0.15 eV, 13% of their mean size"}, "rev-vdW-DF2_zero_point_change_to_the_top_eV": -0.01, "rev-vdW-DF2_prefactor_at_300_°C_per_s": "6.8e+12", "log10_rate_constant_per_s": {"rev-vdW-DF2": [0.1, 2.3, 3.9], "RPBE": [0.9, 3.0, 4.5], "BEEF-vdW": [0.3, 2.5, 4.1], "r²SCAN+rVV10": [-0.7, 1.7, 3.4], "range": [1.6, 1.3, 1.1]}}, "outward": {"barrier_eV": {"rev-vdW-DF2": 0.6, "RPBE": 0.54, "BEEF-vdW": 0.61, "r²SCAN+rVV10": 0.68, "range": "0.14 eV, 23% of their mean size"}, "rev-vdW-DF2_zero_point_change_to_the_top_eV": -0.02, "rev-vdW-DF2_prefactor_at_300_°C_per_s": "7.6e+12", "log10_rate_constant_per_s": {"rev-vdW-DF2": [6.6, 7.8, 8.5], "RPBE": [7.3, 8.3, 9.0], "BEEF-vdW": [6.6, 7.7, 8.5], "r²SCAN+rVV10": [5.8, 7.1, 8.0], "range": [1.5, 1.2, 1.0]}}, "top_in_rev-vdW-DF2": {"depth_Å": -0.24, "height_over_the_clean_face's_outermost_atoms_Å": -0.4, "nearest_neighbours_Å": {"Si": [1.76, 1.85], "Nb": [2.17]}, "bader_charge_e": -1.97, "largest_move_of_a_film_atom_Å": 1.02, "strain_energy_of_the_film_without_its_guests_on_the_structures_mesh_eV": 1.31, "wavenumbers_cm-1": "400 891", "it_and_its_neighbours_Å": "C 0.00 0.00 -0.40; Si -1.60 0.69 -0.12; Si 1.39 -1.14 0.03; Nb 1.47 1.09 -1.58"}, "minima_on_its_two_sides_in_rev-vdW-DF2": {"outer": {"is": "on the face", "depth_Å": -1.09, "eV_against_the_top_on_the_structures_mesh": -0.87}, "inner": {"is": "shallow", "depth_Å": 0.35, "eV_against_the_top_on_the_structures_mesh": -0.4}}}, "from the shallow state to the deep state": "Unknown, which doesn't show that it's high. The search with the potential found no route."}, "notes_on_the_results": {"doubts": ["The shallow state has one of the film's atoms 1.2 Å off its site, so its energy includes that rearrangement."]}, "run_times": ["rev-vdW-DF2 single points on a crystal at several volumes in VASP (9 atoms): 774 s on 16 vCPUs (AMD EPYC).", "RPBE single points on a crystal at several volumes in VASP (9 atoms): 153 s on 16 vCPUs (AMD EPYC).", "BEEF-vdW single points on a crystal at several volumes in VASP (9 atoms): 795 s on 16 vCPUs (AMD EPYC).", "r²SCAN+rVV10 single points on a crystal at several volumes in VASP (9 atoms): 637 s on 16 vCPUs (AMD EPYC).", "a search with the learned potential PET-MAD, 5 runs (76 to 77 atoms): 10 to 3,537 s each on 16 vCPUs (AMD EPYC, Intel Xeon).", "rev-vdW-DF2 relaxation of a slab in VASP, with the learned potential PET-MAD choosing the steps, 15 runs (76 to 77 atoms): 416 to 2,891 s each on 16 vCPUs (AMD EPYC, Intel Xeon).", "rev-vdW-DF2 single point on a slab in VASP, with Bader's charges by critic2, 6 runs (76 to 77 atoms): 550 to 948 s each on 16 vCPUs (AMD EPYC).", "RPBE, BEEF-vdW and r²SCAN+rVV10 single points on a slab in VASP, 5 runs (76 to 77 atoms): 2,813 to 5,394 s each on 16 vCPUs (AMD EPYC, Intel Xeon).", "rev-vdW-DF2 test for spin in VASP (76 atoms): 903 s on 16 vCPUs (AMD EPYC).", "rev-vdW-DF2 test for spin, force constants of a guest, and single point without it in VASP, 4 runs (77 atoms): 1,746 to 2,375 s each on 16 vCPUs (AMD EPYC).", "rev-vdW-DF2 search for a saddle in VASP, with the learned potential PET-MAD choosing the steps, 5 runs (77 atoms): 1,179 to 2,208 s each on 16 vCPUs (AMD EPYC).", "rev-vdW-DF2 band between two minima in VASP, with the learned potential PET-MAD choosing the steps (77 atoms): 2,989 s on 32 vCPUs (AMD EPYC).", "rev-vdW-DF2 relaxations from a saddle's two sides in VASP, with the learned potential PET-MAD choosing the steps (77 atoms): 2,741 s on 16 vCPUs (AMD EPYC).", "rev-vdW-DF2 relaxation of a molecule, and its single points in four functionals, in VASP, 2 runs (2 to 5 atoms): 132 to 153 s each on 16 vCPUs (AMD EPYC)."]}